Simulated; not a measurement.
{"formula": "Tl3Ag2PaSe6", "space_group": "C2/m", "property": "Bader charges", "method": {"name": "r²SCAN+rVV10, with Bader's analysis of the density", "program": "our DFT code", "known_error": "In our tests on over 100 crystals, our DFT code's and VASP's mean charges of an element differed by 0.01 e in the median, and by about 0.3 e at most, in perchlorates, where our DFT code's match a calculation with all the electrons."}, "notes": ["Sites are numbered by element in the order of the structure's list, and are given only where an element's atoms differ by 0.05 e or more.", "A Bader charge is not an oxidation state: in a salt it's usually smaller, and in an alloy it also counts how the atoms share the space.", "Our own script averages the atoms' charges, and gives any maximum of the density on a bond between two like atoms of a non-metal or metalloid to those atoms.", "Electrons between the atoms, as in an electride, count as an atom's unless the density has a maximum there.", "The values leave out spin–orbit coupling.", "The remaining notes are on the crystal's structure and ground state.", "Few compounds of Pa have been made, so a missing competing phase is likelier than usual."], "values": {"mean_charges_e": {"Tl": 0.54, "Ag": 0.42, "Pa": 2.13, "Se": -0.76}, "charges_of_unlike_sites_e": {"Se1": -0.72, "Se2": -0.78}, "mean_basin_volumes_Å3": {"Tl": 28.7, "Ag": 18.9, "Pa": 20.2, "Se": 29.0}}, "structure": {"cell": {"a": 7.233, "b": 11.364, "c": 8.212, "beta": 109.51}, "sites": [["Tl", "2a", 0, 0, 0], ["Tl", "4g", 0, 0.3458, 0], ["Ag", "4h", 0, 0.1761, 0.5], ["Pa", "2d", 0, 0.5, 0.5], ["Se", "4i", 0.2189, 0, 0.6815], ["Se", "8j", 0.2161, 0.3303, 0.7212]], "relaxed_in": "r²SCAN+rVV10", "starting_structure": "a calculated one from the Alexandria database"}, "ground_state": {"method": "r²SCAN+rVV10", "program": "our DFT code", "energy_above_hull_meV_per_atom": 32, "magnetic_order": "none"}, "run_times": {"this_property": ["Our DFT code, r²SCAN+rVV10 single point with Bader charges (12 atoms, 294 k-points): 57 s on 16 vCPUs (Intel Xeon)."]}}